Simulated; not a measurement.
{"formula": "Zr4Co2In4Sn", "space_group": "P2/m", "property": "electric field gradients and quadrupole couplings", "method": {"name": "r²SCAN", "program": "dft", "known_error": "In our tests on 74 crystals, none a known magnet or with a U, 83 quadrupole couplings lay typically 10% from the measured ones, but small ones can be far off, and in four salts with nearly degenerate d orbitals Fe's Mössbauer splittings were mostly 1.6 to 3 times too large."}, "notes": ["The gradients are for atoms at rest. Vzz is the tensor's principal value of largest size. A coupling is the size of eQVzz/h, for the isotope's tabulated quadrupole moment Q (Stone, IAEA, INDC(NDS)-0833, 2021). A site's number counts its element's sites in the structure's order.", "Spin–orbit coupling is left out, which can move the gradients at and beside In and Sn. In our tests it moved some heavy elements' by next to nothing, and Bi's in Bi₂Se₃ by over half.", "At Zr1, Zr2, Co and Sn, a coarser mesh of k-points may change the gradient by up to a quarter, or by 0.04 × 10²¹ V/m² where it is small.", "The gradients are those of the magnetic state, whose order, uneven filling of the orbitals or slight distortion can give a site a gradient or an asymmetry that the structure's symmetry forbids. Where it makes a site's atoms differ, the largest is given. An NQR line leaves out the hyperfine field of that order, which would split it.", "The remaining notes are on the crystal's structure and ground state.", "r²SCAN puts the magnetic metals Cr, Fe and Co too low in energy beside many of their compounds, so one that has been made can seem unstable, most of all where that element is among its competing phases.", "r²SCAN can give a metal moments that are too large, or that the real one lacks, and can choose the wrong order."], "caution": "Some of these results are doubtful; see the notes after them.", "values": {"sites": {"Zr1": {"Vzz_1e21_V_per_m2": -4.94, "asymmetry": 0.93, "isotope": "91Zr", "quadrupole_coupling_size_MHz": 21.0, "highest_NQR_line_MHz": 5.63}, "Zr2": {"Vzz_1e21_V_per_m2": 6.54, "asymmetry": 0.97, "isotope": "91Zr", "quadrupole_coupling_size_MHz": 27.8, "highest_NQR_line_MHz": 7.4}, "Co": {"Vzz_1e21_V_per_m2": -5.63, "asymmetry": 1.0, "isotope": "59Co", "quadrupole_coupling_size_MHz": 57.1, "highest_NQR_line_MHz": 10.9}, "In1": {"Vzz_1e21_V_per_m2": -11.5, "asymmetry": 0.32, "Vzz_axis": "at 13° to its shortest bond (to Co)", "isotope": "115In", "quadrupole_coupling_size_MHz": 216, "highest_NQR_line_MHz": 35.6}, "In2": {"Vzz_1e21_V_per_m2": -7.43, "asymmetry": 0.2, "Vzz_axis": "at 15° to its shortest bond (to Co)", "isotope": "115In", "quadrupole_coupling_size_MHz": 139, "highest_NQR_line_MHz": 23.0}, "Sn": {"Vzz_1e21_V_per_m2": -19.3, "asymmetry": 0.52}}}, "structure": {"cell": {"a": 7.446, "b": 3.258, "c": 9.246, "beta": 95.11}, "sites": [["Zr", "2m", 0.2948, 0, 0.559], ["Zr", "2m", 0.3144, 0, 0.149], ["Co", "2n", 0.4259, 0.5, 0.3667], ["In", "2n", 0.042, 0.5, 0.3315], ["In", "2n", 0.3415, 0.5, 0.8522], ["Sn", "1b", 0, 0.5, 0]], "relaxed_in": "r²SCAN", "starting_structure": "a calculated one, made by putting other elements into a structure from the Materials Project or the Crystallography Open Database and relaxing it with the learned potential PET-OMat"}, "ground_state": {"method": "r²SCAN", "program": "dft", "energy_above_hull_meV_per_atom": 22, "magnetic_order": "antiferromagnetic"}, "notes_on_the_results": {"notes": ["By Löwdin's projections, In1's p orbital along the axis of Vzz holds 0.90 electrons, and the two across it 0.72 each on average; In2's p orbital along the axis of Vzz holds 0.85 electrons, and the two across it 0.74 each on average. These counts move charge from anions to cations, so they compare only between sites with like neighbours, and to about 0.03 electron. In our tests an imbalance of under 0.2 electron followed the gradient poorly.", "Where the asymmetry is near 1, Vzz's sign and axis say little."]}, "run_times": {"this_property": ["r²SCAN single point with electric field gradients, 2 runs (22 atoms, spin-polarised): 1.8 min (216 k-points) and 2.1 min (420 k-points) on 16 vCPUs (AMD EPYC).", "r²SCAN single point (22 atoms, 216 k-points, spin-polarised): 1.9 min on 16 vCPUs (AMD EPYC).", "Together these used 92 vCPU-minutes."]}}